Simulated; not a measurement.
{"formula": "Gd2O2Te", "space_group": "I4/mmm", "property": "altermagnetism and spin splitting", "method": {"name": "r²SCAN", "program": "dft", "known_error": "Its classing of a given order agreed with a second analysis for all 137 antiferromagnets in our tests, so it is as sure as the calculated order and structure."}, "notes": ["In the calculated order, spins are opposed in half of the Gd–Gd pairs at 3.59 Å and in all at 3.96 Å. The real crystal's pattern can be another.", "The values leave out spin–orbit coupling.", "The remaining notes are on the crystal's structure and ground state.", "The gap in r²SCAN is typically 20 to 30% too narrow, by our tests.", "r²SCAN can choose the wrong magnetic order, or give one to a crystal that really has none."], "caution": "The crystal's structure or ground state is in some doubt; see the notes after the results.", "values": {"is_altermagnet": false, "largest_spin_moment_within_a_sphere_μB": 6.85}, "structure": {"cell": {"a": 3.963, "c": 12.617}, "sites": [["Gd", "4e", 0, 0, 0.3388], ["O", "4d", 0, 0.5, 0.25], ["Te", "2a", 0, 0, 0]], "relaxed_in": "r²SCAN", "starting_structure": "a measured one from the Crystallography Open Database"}, "ground_state": {"method": "r²SCAN", "program": "dft", "energy_above_hull_meV_per_atom": 0, "magnetic_order": "antiferromagnetic"}, "notes_on_the_results": {"notes": ["It isn't an altermagnet, since a translation takes one spin's atoms to the other's, which makes the two spins' bands the same at every k-point. None of the orders that were searched is one.", "The remaining notes are on the crystal's structure and ground state.", "In rougher runs, whose k-points may differ, another magnetic order has nearly the lowest one's energy, and a gap in r²SCAN that is about 0.3 eV narrower."]}}